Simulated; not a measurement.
{"formula": "FeS2", "space_group": "Pa-3", "property": "relaxed structure and ground state", "method": {"name": "vdW-DF2", "program": "VASP 6.6.1", "in_general": "The crystal is relaxed with density functional theory in VASP, a plane-wave PAW code, using vdW-DF2, a nonlocal van der Waals functional, with spin. DFT starts from a learned potential's guess (PET-MAD or PET-OMat) where that lies near the starting structure, and from the starting structure too where the guess goes far. A few collinear magnetic orders are tried wherever a moment survives, and the relaxation keeps the starting symmetry unless such an order lowers it. All this is at 0 K, for perfectly ordered crystals, without zero-point energy, spin–orbit coupling or a Hubbard U. VASP gives the energies, forces and stresses, and our own optimiser moves the atoms and the cell, with the stress corrected for the finite cutoff."}, "structure": {"cell": {"a": 5.62}, "sites": [["Fe", "4a", 0, 0, 0], ["S", "8c", 0.3845, 0.3845, 0.3845]], "relaxed_in": "vdW-DF2", "starting_structure": "a measured one from the Crystallography Open Database", "before_relaxation": {"space_group": "Pa-3", "cell": {"a": 5.418}, "sites": [["Fe", "4a", 0, 0, 0], ["S", "8c", 0.3848, 0.3848, 0.3848]]}}, "values": {"volume_Å3_per_atom": 14.79, "density_g_per_cm3": 4.49, "formation_energy_eV_per_atom": -0.451, "band_gap_eV": 0.72, "least_direct_gap_eV": 0.78, "magnetic_order": "none"}, "measured": ["Measured at 295 K: a = 5.418 Å (Zuñiga-Puelles et al., Dalton Transactions, 2019; COD 7700358). The relaxed volume is 11.6% larger. In the measured cell, the relaxed fractional coordinates put every atom within 0.01 Å of its measured place."], "notes_on_the_results": {"notes": ["Relaxed FeS₂: space group Pa-3, 12 atoms in the primitive cell, 14.79 Å³ per atom, 4.49 g/cm³", "Neighbours: Fe has 6 S at 2.35 Å [FeS₆ octahedron, angles 86 to 94°]. S has 1 S at 2.25 Å and 3 Fe at 2.35 Å. The shortest Fe–Fe distance is 3.97 Å.", "Formation energy: −0.451 eV per atom, from ferromagnetic bcc Fe (space group Im-3m) and orthorhombic S₈ (space group Fddd).", "Magnetism: no moments. No lower state came from starting with parallel or opposed spins.", "Band gap (vdW-DF2): 0.72 eV, indirect, from a point near k = (0.45, 0, 0) to Γ. The least direct gap is 0.78 eV, at Γ. Here k is in the reciprocal axes of the conventional cell."]}, "run_times": {"this_calculation": ["VASP, vdW-DF2 single point, 7 runs (12 atoms): from 26 s (54 k-points, light settings) to 66 min (128 k-points, spin-polarised, light settings) on 16 vCPUs (AMD EPYC), summing to 72 min.", "VASP, vdW-DF2 single point, 3 runs (24 atoms, spin-polarised, light settings): from 7.2 min (4×4×4 k-mesh) to 91 min (64 k-points) on 32 vCPUs, summing to 3.2 h.", "The learned potential PET-OMat, finite-difference Hessian to precondition DFT's relaxation (12 atoms): 11 s on 4 vCPUs (AMD EPYC).", "VASP, vdW-DF2 relaxation (12 atoms, 54 k-points, 4 steps): 2.4 min on 16 vCPUs (AMD EPYC).", "VASP, vdW-DF2 single point with band energies (12 atoms, 108 k-points, bands at 79 k-points): 2.7 min on 16 vCPUs (AMD EPYC).", "Together these used 122 vCPU-hours."]}}